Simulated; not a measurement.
{"formula": "Pd7SnSb2Te2", "space_group": "I4/mmm", "property": "band gap", "method": {"name": "HSE06, without phonons or spin–orbit coupling, but for the values that name the coupling", "program": "dft", "known_error": "In our tests HSE06 closed several narrow gaps, of up to 0.3 eV, and an optical one of 0.75 eV. A zero can also be false where the real crystal has a lower symmetry."}, "notes": ["The calculation keeps the crystal's symmetry, so it could miss a gap that needs orbitals or charges to order, or atoms to pair."], "values": {"band_gap_eV": 0.0, "band_gap_with_spin_orbit_eV": 0.0}, "structure": {"cell": {"a": 3.984, "c": 31.144}, "sites": [["Pd", "2a", 0, 0, 0], ["Pd", "4e", 0, 0, 0.2034], ["Pd", "8g", 0, 0.5, 0.0652], ["Sn", "2b", 0, 0, 0.5], ["Sb", "4e", 0, 0, 0.1199], ["Te", "4e", 0, 0, 0.2899]], "relaxed_in": "r²SCAN", "starting_structure": "a calculated one from the Alexandria database"}, "ground_state": {"method": "r²SCAN", "program": "dft", "energy_above_hull_meV_per_atom": 36, "band_gap_eV": 0.0, "band_gap_with_spin_orbit_eV": 0.0, "magnetic_order": "none"}, "notes_on_the_results": {"notes": ["When HSE06 is made self-consistent with spin–orbit coupling, there is still no gap."]}, "run_times": {"this_property": ["HSE06 single point with band energies (12 atoms, 81 k-points, bands at 7 k-points): 55 s on 16 vCPUs (Intel Xeon).", "HSE06 single point (12 atoms, 81 k-points): 65 s on 16 vCPUs (Intel Xeon).", "r²SCAN+SOC single point with band energies (12 atoms, 144 k-points, with a search for the band edges over many further k-points): 47 s on 16 vCPUs (Intel Xeon).", "HSE06+SOC single point with band energies (12 atoms, 81 k-points, bands at 3 k-points): 4.8 min on 16 vCPUs (AMD EPYC).", "Together these used 2.0 vCPU-hours."]}}